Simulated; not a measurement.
{"formula": "Ag2Te3Se4", "space_group": "C2/c", "property": "plasma frequency and Fermi velocity", "method": {"name": "r²SCAN+rVV10", "program": "The DFT code and BoltzTraP2 26.3.1", "known_error": "In our tests on 28 metals, its plasma frequencies missed the measured ones by 13% in the median and were mostly too high, most of all in the magnets Fe and FeSn, at 1.7 and 2.6 times the measured."}, "notes": ["BoltzTraP2 interpolated the bands from 2353 irreducible k-points. The sums over the Fermi surface are at 300 K, without spin–orbit coupling. The plasma frequency is Drude's, unscreened. All electrons are taken to have one mean free path λ, which isn't calculated. Correlations that make electrons heavier are left out."], "structure": {"cell": {"a": 12.766, "b": 11.038, "c": 7.591, "beta": 111.01}, "sites": [["Ag", "8f", 0.2164, 0.1013, 0.3638], ["Te", "4e", 0, 0.3909, 0.25], ["Te", "8f", 0.1324, 0.1221, 0.9648], ["Se", "8f", 0.1042, 0.2481, 0.5111], ["Se", "8f", 0.1683, 0.3897, 0.024]], "relaxed_in": "r²SCAN+rVV10", "starting_structure": "a calculated one from the Alexandria database"}, "values": {"plasma_frequency_eV": 1.77, "rms_fermi_velocity_1e5_m_per_s": 3.06, "resistivity_times_mean_free_path_1e-16_ohm_m2": 52.1, "lowest_plasma_frequency_eV": 1.33, "highest_plasma_frequency_eV": 2.4, "resistivity_times_mean_free_path_along_best_axis_1e-16_ohm_m2": 31.2, "resistivity_times_mean_free_path_along_worst_axis_1e-16_ohm_m2": 83.0}, "ground_state": {"method": "r²SCAN+rVV10", "program": "dft", "energy_above_hull_meV_per_atom": 88, "magnetic_order": "none"}, "notes_on_the_results": {"notes": ["The plasma frequency is 2.40 eV along [10−1], 1.35 along b and 1.33 at 24° from the normal to the ab plane, with a root mean square of 1.77. On their own k-mesh, these sums have 0.35 states per eV and atom at the Fermi level.", "The resistivity times λ is 31.2 × 10⁻¹⁶ Ω m² at 3° from [10−1], 74.0 along b and 83.0 at 21° from the normal to the ab plane, with a harmonic mean of 52.1."]}, "run_times": {"this_property": ["r²SCAN+rVV10 single point with band energies, 11 runs (18 atoms, 96 k-points): from 18 s (bands at 46 k-points) to 2.2 min (bands at 784 k-points) on 16 vCPUs (AMD EPYC), summing to 15 min.", "BoltzTraP2, band interpolation and Boltzmann transport, 5 runs (18 atoms, 5 bands): from 2 s (46 irreducible k-points) to 26 s (2,353 irreducible k-points) on 4 vCPUs (AMD EPYC), summing to 39 s.", "Together these used 3.9 vCPU-hours."]}}